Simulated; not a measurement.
{"material": "β-Al₀.₅Ga₁.₅O₃/β-Al₁.₂₅Ga₀.₇₅O₃ on β-Al₀.₅Ga₁.₅O₃(001)", "family": "junctions of β-Ga₂O₃'s alloys", "design": {"substrate": "beta-Al0.5Ga1.5O3", "face": "001", "first": "beta-Al0.5Ga1.5O3", "second": "beta-Al1.25Ga0.75O3"}, "junction": "β-Al₀.₅Ga₁.₅O₃/β-Al₁.₂₅Ga₀.₇₅O₃ on β-Al₀.₅Ga₁.₅O₃(001)", "structure": "β-gallia", "substrate": "β-Al₀.₅Ga₁.₅O₃", "face": "(001)", "method": {"program": "dft", "version": "0.2.0 for most permittivities and relaxations of superlattices", "settings": "PAW at 520 eV. Each layer is relaxed in r²SCAN as a strained bulk crystal. Its band edges are those of a dielectric-dependent hybrid, which is PBE0 with its share of exact exchange set once to the inverse of the layer's electronic permittivity in r²SCAN. r²SCAN adds the shifts from a finer k-mesh and from spin–orbit coupling. The potentials at the atoms of an r²SCAN superlattice line up the two layers, whose middles are held while the interfaces relax, and the barriers are the mean of its two interfaces'."}, "check_against_measurements": {"summary": "The barrier for electrons was compared with 10 measured junctions of β-(Al,Ga)₂O₃ on β-Ga₂O₃ (Bhuiyan et al., 2020, 2021 and 2023; Wakabayashi et al., 2018), each a valence offset from photoemission plus measured gaps, with up to 52% Al, which was rounded to eighths. Its mean error was 0.07 eV in a value and 0.12 eV in a change between two junctions, but nine of the ten come from one laboratory and are uncertain by 0.15 to 0.2 eV, and four are on (100), which isn't offered here since its calculated value depends by up to 0.2 eV on where the alloy's cell is cut. The barrier for holes, on which the type of alignment rests, failed its check, and the face's effect, alloys with In or more Al, other substrates and the gaps are unchecked.", "properties": {"barrier for electrons": {"bar": "met", "least_change_taken_as_resolved": "0.2 eV"}}, "failed": {"barrier for holes": "an error in a change of 0.133 eV, against a bar of 0.06 and 0.125 for predicting no change"}}, "warnings": "An alloy is one small ordered cell, the interfaces are undoped, and the atoms don't vibrate. Whether a layer could be grown, or would relax its strain, separate or take another structure, is untested.", "definitions": "The barrier for electrons is the second layer's conduction edge less the first's, and that for holes is the first's valence edge less the second's. Of the four methods, the last is the result, and the only one that the check against measurements speaks of. The substrate only sets the lattice in the plane. Strain is positive under tension, against a lattice that in an alloy is interpolated linearly between calculated ones.", "barriers_from_the_first_layer_into_the_second_eV": {"r²SCAN": {"electrons": 0.697, "holes": -0.039}, "HSE06": {"electrons": 0.659, "holes": 0.002}, "dielectric-dependent hybrid": {"electrons": 0.762, "holes": 0.186}, "that hybrid with spin–orbit coupling": {"electrons": 0.762, "holes": 0.185}}, "calculated_alignment": "straddling (type I)", "layers": [{"material": "β-Al₀.₅Ga₁.₅O₃", "is_an_ordered_model_of_an_alloy": true, "strains_along_the_cell_vectors_in_the_plane_percent": [0.0, 0.0], "principal_strains_in_the_plane_percent": [0.0, 0.0], "strain_along_the_growth_percent": -0.04, "mean_bonds_A": {"Al–O": 1.941, "Ga–O": 1.989, "Ga–O in tetrahedra": 1.843}, "electronic_permittivity_r2scan": 3.56, "share_of_exact_exchange": 0.281, "orbitals_of_the_edges_r2scan": {"valence": {"O 2p": 0.984, "Ga 3d": 0.011}, "conduction": {"O 2s": 0.307, "O 2p": 0.046, "Al 3s": 0.075, "Ga 4s": 0.56, "Ga 4p": 0.012}}, "gap_eV": {"r²SCAN": 3.371, "HSE06": 4.501, "dielectric-dependent hybrid": 5.546, "that hybrid with spin–orbit coupling": 5.547}, "structure_before_relaxing_A": {"symbols": ["O", "O", "O", "O", "O", "O", "O", "O", "O", "O", "O", "O", "Al", "Ga", "Al", "Ga", "Ga", "Ga", "Ga", "Ga"], "cell": [[12.142, 0.0, 0.0], [0.0, 3.007, 0.0], [-1.381025, 0.0, 5.593022]], "positions": [[1.851517, 0.0, 0.615232], [7.922517, 1.5035, 0.615232], [5.667508, 0.0, 1.437407], [11.738508, 1.5035, 1.437407], [9.437926, 0.0, 2.44415], [3.366926, 1.5035, 2.44415], [1.323049, 0.0, 3.148871], [7.394049, 1.5035, 3.148871], [5.093466, 0.0, 4.155615], [-0.977534, 1.5035, 4.155615], [8.909457, 0.0, 4.977789], [2.838457, 1.5035, 4.977789], [7.580078, 0.0, 1.756209], [1.509078, 1.5035, 1.756209], [3.180897, 0.0, 3.836813], [9.251897, 1.5035, 3.836813], [10.76611, 0.0, 1.146569], [4.69511, 1.5035, 1.146569], [-0.005135, 0.0, 4.446452], [6.065865, 1.5035, 4.446452]]}, "structure_after_relaxing_A": {"symbols": ["O", "O", "O", "O", "O", "O", "O", "O", "O", "O", "O", "O", "Al", "Ga", "Al", "Ga", "Ga", "Ga", "Ga", "Ga"], "cell": [[12.142, 0.0, 0.0], [0.0, 3.007, 0.0], [-1.398956, 0.0, 5.590977]], "positions": [[1.877135, 0.0, 0.618716], [7.864359, 1.5035, 0.645407], [5.711244, -0.0, 1.439078], [11.747509, 1.5035, 1.44477], [9.363548, 0.0, 2.403462], [3.390356, 1.5035, 2.484016], [1.379497, -0.0, 3.187515], [7.352688, 1.5035, 3.106961], [5.0318, 0.0, 4.151899], [-1.004464, 1.5035, 4.146208], [8.865909, -0.0, 4.972262], [2.878685, 1.5035, 4.94557], [7.536525, -0.0, 1.753501], [1.518086, 1.5035, 1.78047], [3.20652, 0.0, 3.837476], [9.224958, 1.5035, 3.810507], [10.737857, 0.0, 1.147074], [4.699772, 1.5035, 1.14132], [0.005188, -0.0, 4.443904], [6.043272, 1.5035, 4.449657]]}}, {"material": "β-Al₁.₂₅Ga₀.₇₅O₃", "is_an_ordered_model_of_an_alloy": true, "strains_along_the_cell_vectors_in_the_plane_percent": [1.39, 1.66], "principal_strains_in_the_plane_percent": [1.39, 1.66], "strain_along_the_growth_percent": -0.87, "mean_bonds_A": {"Al–O": 1.946, "Al–O in tetrahedra": 1.792, "Ga–O in tetrahedra": 1.846}, "electronic_permittivity_r2scan": 3.26, "share_of_exact_exchange": 0.307, "orbitals_of_the_edges_r2scan": {"valence": {"O 2p": 0.98, "Al 3p": 0.006, "Ga 4p": 0.007}, "conduction": {"O 2s": 0.306, "O 2p": 0.062, "Al 3s": 0.244, "Ga 4s": 0.378, "Ga 4p": 0.005}}, "gap_eV": {"r²SCAN": 4.028, "HSE06": 5.162, "dielectric-dependent hybrid": 6.494, "that hybrid with spin–orbit coupling": 6.495}, "structure_before_relaxing_A": {"symbols": ["O", "O", "O", "O", "O", "O", "O", "O", "O", "O", "O", "O", "Al", "Al", "Al", "Al", "Al", "Ga", "Ga", "Ga"], "cell": [[12.142, 0.0, 0.0], [0.0, 3.007, 0.0], [-1.360173, 0.0, 5.472034]], "positions": [[1.853811, 0.0, 0.601924], [7.924811, 1.5035, 0.601924], [5.672868, 0.0, 1.406313], [11.743868, 1.5035, 1.406313], [9.447038, 0.0, 2.391279], [3.376038, 1.5035, 2.391279], [1.334789, 0.0, 3.080755], [7.405789, 1.5035, 3.080755], [5.10896, 0.0, 4.065721], [-0.96204, 1.5035, 4.065721], [8.928016, 0.0, 4.87011], [2.857016, 1.5035, 4.87011], [7.586626, 0.0, 1.718219], [1.515626, 1.5035, 1.718219], [3.195201, 0.0, 3.753815], [9.266201, 1.5035, 3.753815], [10.770385, 0.0, 1.121767], [4.699385, 1.5035, 1.121767], [0.011443, 0.0, 4.350267], [6.082443, 1.5035, 4.350267]]}, "structure_after_relaxing_A": {"symbols": ["O", "O", "O", "O", "O", "O", "O", "O", "O", "O", "O", "O", "Al", "Al", "Al", "Al", "Al", "Ga", "Ga", "Ga"], "cell": [[12.142, 0.0, 0.0], [0.0, 3.007, 0.0], [-1.41791, 0.0, 5.474166]], "positions": [[1.764312, 0.0, 0.644008], [7.881996, 1.5035, 0.628169], [5.739403, 0.0, 1.435632], [11.715405, 1.5035, 1.412618], [9.43082, -0.0, 2.354712], [3.30059, 1.5035, 2.380785], [1.32056, 0.0, 3.08134], [7.437887, 1.5035, 3.096293], [4.997924, -0.0, 4.035006], [-1.061762, 1.5035, 4.038625], [8.9692, 0.0, 4.887268], [2.842135, 1.5035, 4.839169], [7.599171, 0.0, 1.731371], [1.450652, 1.5035, 1.733895], [3.150547, -0.0, 3.730602], [9.244463, 1.5035, 3.760312], [10.782703, 0.0, 1.138993], [4.710696, 1.5035, 1.139742], [-0.058073, -0.0, 4.342906], [6.022271, 1.5035, 4.330218]]}}], "superlattice": {"thicknesses_A": {"β-Al₀.₅Ga₁.₅O₃": 14.0, "β-Al₁.₂₅Ga₀.₇₅O₃": 13.7}, "atoms_held": [1, 4, 7, 10, 13, 16, 19, 21, 23, 25, 26, 28, 31, 34, 37, 39, 41, 44, 46, 48, 51, 53, 54, 56, 58, 60, 63, 66, 69, 72, 75, 78, 80, 82, 85, 88, 91, 93, 95, 98], "structure_before_relaxing_A": {"symbols": ["O", "O", "O", "O", "O", "O", "O", "O", "O", "O", "O", "O", "O", "O", "O", "O", "O", "O", "O", "O", "O", "O", "O", "O", "O", "O", "O", "O", "O", "O", "Al", "Al", "Al", "Ga", "Ga", "Ga", "Al", "Al", "Ga", "Ga", "Ga", "Ga", "Ga", "Ga", "Ga", "Ga", "Ga", "Ga", "Ga", "Ga", "O", "O", "O", "O", "O", "O", "O", "O", "O", "O", "O", "O", "O", "O", "O", "O", "O", "O", "O", "O", "O", "O", "O", "O", "O", "O", "O", "O", "O", "O", "Al", "Al", "Al", "Al", "Al", "Al", "Al", "Al", "Al", "Al", "Al", "Al", "Ga", "Ga", "Ga", "Ga", "Ga", "Ga", "Ga", "Ga"], "cell": [[12.142, 0.0, 0.0], [0.0, 3.007, 0.0], [5.099835, 0.0, 27.662858]], "positions": [[1.877135, 0.0, 0.618716], [12.620179, 0.0, 6.209693], [11.221223, 0.0, 11.80067], [7.864359, 1.5035, 0.645407], [6.465403, 1.5035, 6.236384], [5.066447, 1.5035, 11.827361], [5.711244, 0.0, 1.439078], [4.312288, 0.0, 7.030055], [2.913332, 0.0, 12.621032], [11.747509, 1.5035, 1.44477], [10.348553, 1.5035, 7.035747], [8.949597, 1.5035, 12.626724], [9.363548, 0.0, 2.403462], [7.964592, 0.0, 7.994439], [6.565636, 0.0, 13.585416], [3.390356, 1.5035, 2.484016], [1.9914, 1.5035, 8.074993], [12.734444, 1.5035, 13.66597], [1.379497, 0.0, 3.187515], [12.122541, 0.0, 8.778492], [7.352688, 1.5035, 3.106961], [5.953732, 1.5035, 8.697938], [5.0318, 0.0, 4.151899], [3.632844, 0.0, 9.742876], [11.137536, 1.5035, 4.146208], [9.73858, 1.5035, 9.737185], [8.865909, 0.0, 4.972262], [7.466953, 0.0, 10.563239], [2.878685, 1.5035, 4.94557], [13.621729, 1.5035, 10.536547], [7.536525, 0.0, 1.753501], [6.137569, 0.0, 7.344478], [4.738613, 0.0, 12.935455], [1.518086, 1.5035, 1.78047], [12.26113, 1.5035, 7.371447], [10.862174, 1.5035, 12.962424], [3.20652, 0.0, 3.837476], [1.807564, 0.0, 9.428453], [9.224958, 1.5035, 3.810507], [7.826002, 1.5035, 9.401484], [10.737857, 0.0, 1.147074], [9.338901, 0.0, 6.738051], [7.939945, 0.0, 12.329028], [4.699772, 1.5035, 1.14132], [3.300816, 1.5035, 6.732297], [14.04386, 1.5035, 12.323274], [12.147188, 0.0, 4.443904], [10.748232, 0.0, 10.034881], [6.043272, 1.5035, 4.449657], [4.644316, 1.5035, 10.040634], [9.699967, 0.0, 17.358533], [8.282057, 0.0, 22.832699], [3.675651, 1.5035, 17.342694], [14.399741, 1.5035, 22.81686], [13.675058, 0.0, 18.150157], [12.257148, 0.0, 23.624323], [7.50906, 1.5035, 18.127143], [6.09115, 1.5035, 23.601309], [5.224475, 0.0, 19.069237], [15.948565, 0.0, 24.543403], [11.236245, 1.5035, 19.09531], [9.818335, 1.5035, 24.569476], [10.674125, 0.0, 14.321699], [9.256215, 0.0, 19.795865], [7.838305, 0.0, 25.270031], [4.649452, 1.5035, 14.336652], [15.373542, 1.5035, 19.810818], [13.955632, 1.5035, 25.284984], [14.351489, 0.0, 15.275365], [12.933579, 0.0, 20.749531], [11.515669, 0.0, 26.223697], [8.291803, 1.5035, 15.278984], [6.873893, 1.5035, 20.75315], [5.455983, 1.5035, 26.227316], [6.180765, 0.0, 16.127627], [4.762855, 0.0, 21.601793], [15.486945, 0.0, 27.075959], [12.1957, 1.5035, 16.079528], [10.77779, 1.5035, 21.553694], [9.35988, 1.5035, 27.02786], [15.534826, 0.0, 18.445896], [14.116916, 0.0, 23.920062], [9.386307, 1.5035, 18.44842], [7.968397, 1.5035, 23.922586], [12.504112, 0.0, 14.970961], [11.086202, 0.0, 20.445127], [9.668292, 0.0, 25.919293], [6.456028, 1.5035, 15.000671], [5.038118, 1.5035, 20.474837], [15.762208, 1.5035, 25.949003], [6.576358, 0.0, 17.853518], [5.158448, 0.0, 23.327684], [12.646351, 1.5035, 17.854267], [11.228441, 1.5035, 23.328433], [9.295492, 0.0, 15.583265], [7.877582, 0.0, 21.057431], [6.459672, 0.0, 26.531597], [3.233836, 1.5035, 15.570577], [13.957926, 1.5035, 21.044743], [12.540016, 1.5035, 26.518909]]}, "structure_after_relaxing_A": {"symbols": ["O", "O", "O", "O", "O", "O", "O", "O", "O", "O", "O", "O", "O", "O", "O", "O", "O", "O", "O", "O", "O", "O", "O", "O", "O", "O", "O", "O", "O", "O", "Al", "Al", "Al", "Ga", "Ga", "Ga", "Al", "Al", "Ga", "Ga", "Ga", "Ga", "Ga", "Ga", "Ga", "Ga", "Ga", "Ga", "Ga", "Ga", "O", "O", "O", "O", "O", "O", "O", "O", "O", "O", "O", "O", "O", "O", "O", "O", "O", "O", "O", "O", "O", "O", "O", "O", "O", "O", "O", "O", "O", "O", "Al", "Al", "Al", "Al", "Al", "Al", "Al", "Al", "Al", "Al", "Al", "Al", "Ga", "Ga", "Ga", "Ga", "Ga", "Ga", "Ga", "Ga"], "cell": [[12.142, 0.0, 0.0], [0.0, 3.007, 0.0], [5.099835, 0.0, 27.662858]], "positions": [[1.871138, 0.0, 0.628515], [12.620179, 0.0, 6.209693], [11.219413, 0.0, 11.787389], [7.87567, 1.5035, 0.654897], [6.465403, 1.5035, 6.236384], [5.086261, 1.5035, 11.83406], [5.718959, 0.0, 1.442413], [4.312288, 0.0, 7.030055], [2.941482, 0.0, 12.631914], [11.741506, 1.5035, 1.460355], [10.348553, 1.5035, 7.035747], [8.938217, 1.5035, 12.594872], [9.36856, 0.0, 2.400549], [7.964592, 0.0, 7.994439], [6.571366, 0.0, 13.629444], [3.389099, 1.5035, 2.489394], [1.9914, 1.5035, 8.074993], [12.725664, 1.5035, 13.635319], [1.380543, 0.0, 3.192473], [12.122541, 0.0, 8.778492], [7.35569, 1.5035, 3.110069], [5.953732, 1.5035, 8.697938], [5.03235, 0.0, 4.149458], [3.632844, 0.0, 9.742876], [11.138045, 1.5035, 4.15266], [9.73858, 1.5035, 9.737185], [8.865909, 0.0, 4.972262], [7.456856, 0.0, 10.562212], [2.878685, 1.5035, 4.94557], [13.63166, 1.5035, 10.538717], [7.543506, 0.0, 1.76597], [6.137569, 0.0, 7.344478], [4.775958, 0.0, 12.947543], [1.51107, 1.5035, 1.789124], [12.26113, 1.5035, 7.371447], [10.844425, 1.5035, 12.936881], [3.205351, 0.0, 3.841234], [1.807564, 0.0, 9.428453], [9.231544, 1.5035, 3.811647], [7.826002, 1.5035, 9.401484], [10.737638, 0.0, 1.130138], [9.338901, 0.0, 6.738051], [7.91609, 0.0, 12.336364], [4.703194, 1.5035, 1.15853], [3.300816, 1.5035, 6.732297], [14.063585, 1.5035, 12.321055], [12.147188, 0.0, 4.443904], [10.743783, 0.0, 10.027626], [6.043272, 1.5035, 4.449657], [4.64824, 1.5035, 10.045234], [9.687618, 0.0, 17.349804], [8.282057, 0.0, 22.832699], [3.678436, 1.5035, 17.347522], [14.399741, 1.5035, 22.81686], [13.675058, 0.0, 18.150157], [12.25233, 0.0, 23.618173], [7.50906, 1.5035, 18.127143], [6.088191, 1.5035, 23.613603], [5.224475, 0.0, 19.069237], [15.948639, 0.0, 24.534212], [11.236245, 1.5035, 19.09531], [9.821306, 1.5035, 24.575308], [10.69768, 0.0, 14.345653], [9.256215, 0.0, 19.795865], [7.839119, 0.0, 25.272882], [4.620199, 1.5035, 14.322041], [15.373542, 1.5035, 19.810818], [13.944249, 1.5035, 25.267766], [14.363444, 0.0, 15.285406], [12.933579, 0.0, 20.749531], [11.528011, 0.0, 26.230739], [8.276273, 1.5035, 15.24658], [6.873893, 1.5035, 20.75315], [5.447265, 1.5035, 26.259506], [6.162904, 0.0, 16.136197], [4.762855, 0.0, 21.601793], [15.438975, 0.0, 27.008755], [12.210774, 1.5035, 16.081228], [10.77779, 1.5035, 21.553694], [9.369631, 1.5035, 27.037612], [15.534826, 0.0, 18.445896], [14.10147, 0.0, 23.915119], [9.386307, 1.5035, 18.44842], [7.973786, 1.5035, 23.927416], [12.530079, 0.0, 14.977258], [11.086202, 0.0, 20.445127], [9.677384, 0.0, 25.933329], [6.423821, 1.5035, 15.00561], [5.038118, 1.5035, 20.474837], [15.757129, 1.5035, 25.908684], [6.575196, 0.0, 17.856649], [5.158448, 0.0, 23.327684], [12.648614, 1.5035, 17.854177], [11.228441, 1.5035, 23.328433], [9.283499, 0.0, 15.568489], [7.877582, 0.0, 21.057431], [6.465852, 0.0, 26.538105], [3.232844, 1.5035, 15.575225], [13.957926, 1.5035, 21.044743], [12.551474, 1.5035, 26.53806]]}}, "run_times": ["r²SCAN relaxation of a strained layer in the DFT code, 2 runs (20 atoms): 17 to 25 s each on 16 vCPUs (AMD EPYC).", "r²SCAN bands and permittivity of a strained layer in the DFT code, 2 runs (20 atoms): 79 to 109 s each on 16 vCPUs (AMD EPYC, Intel Xeon).", "r²SCAN, HSE06, dielectric-dependent hybrid and spin–orbit levels of a strained layer in the DFT code, 2 runs (20 atoms): 54 to 99 s each on 16 vCPUs (AMD EPYC, Intel Xeon).", "r²SCAN relaxation of the superlattice (100 atoms): 74 s on 16 vCPUs (AMD EPYC)."]}